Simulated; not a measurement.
{"formula": "InP", "space_group": "F-43m", "property": "the optical frequencies, with the atoms that move in each", "method": {"name": "lattice dynamics at Γ, starting from the crystal as relaxed in LAK", "program": "VASP 6.6.1", "run_in": "LAK", "as_run": ["VASP calculated the vibrations at Γ from displacements in LAK, for the relaxed crystal."], "in_general": "The harmonic frequencies at the zone centre of the primitive cell are calculated in the ground state's own method and magnetic order, for a metal or an insulator. They leave out the longitudinal shift, anharmonicity and the rest of the zone, so they can't show that a crystal is stable. Against 15 or more crystals' measurements, r²SCAN's and HSE06's highest frequency was typically 2 or 3% off, more if soft. Our DFT code gives the force constants, or VASP the forces on displaced atoms, from which our own scripts take them. The scripts impose the crystal's symmetry and the acoustic sum rule, and find the modes."}, "notes": ["VASP calculated the vibrations at Γ from displacements in LAK, for the relaxed crystal."], "values": {"lowest_optical_vibration_at_Γ_in_cm⁻¹": 291, "highest_vibration_at_Γ_without_the_longitudinal_shift_in_cm⁻¹": 291}, "structure": {"cell": {"a": 5.982}, "sites": [["In", "4a", 0, 0, 0], ["P", "4c", 0.25, 0.25, 0.25]], "relaxed_in": "LAK", "starting_structure": "a measured one from the Crystallography Open Database"}, "notes_on_the_results": {"notes": ["Optical vibrations at Γ in cm⁻¹: 291 (×3). Its kinetic energy is 79% P and 21% In. In a polar crystal these are the transverse frequencies.", "Each element's frequency in cm⁻¹, if one of its atoms moved in every primitive cell, all in step, with the other atoms held, as a root mean square over sites and directions: In 134 and P 258. The root mean square of all the frequencies at Γ, with the three acoustic ones as zero, is 206 cm⁻¹."]}, "run_times": {"this_calculation": ["VASP, LAK forces in one displaced cell for Γ phonons, 4 runs (2 atoms, 432 k-points): 32 to 68 s each on 16 vCPUs (AMD EPYC), summing to 2.8 min."]}}